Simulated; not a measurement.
{"formula": "NaInPaBr6", "space_group": "P-31c", "property": "Bader charges", "method": {"name": "r²SCAN+rVV10, with Bader's analysis of the density", "program": "our DFT code", "known_error": "In our tests on over 100 crystals, our DFT code's and VASP's mean charges of an element differed by 0.01 e in the median, and by about 0.3 e at most, in perchlorates, where our DFT code's match a calculation with all the electrons."}, "notes": ["A Bader charge is not an oxidation state: in a salt it's usually smaller, and in an alloy it also counts how the atoms share the space.", "Our own script averages the atoms' charges, and gives any maximum of the density on a bond between two like atoms of a non-metal or metalloid to those atoms.", "The values leave out spin–orbit coupling.", "The remaining notes are on the crystal's structure and ground state.", "Few compounds of Pa have been made, so a missing competing phase is likelier than usual.", "A partly filled 5f shell has several states in r²SCAN, and a calculation can end in one that is up to 0.1 eV per atom above the lowest, with another gap and another ranking of the magnetic orders.", "r²SCAN puts the filled 5f levels of protactinium too high and the empty ones too low, so the real gap may be much wider than r²SCAN's, as it was by 1.5 to 2 eV in our tests of three dioxides.", "With spin–orbit coupling a gap in r²SCAN+rVV10 is usually too narrow, so it needn't be nearer the real one than the gap without.", "r²SCAN+rVV10 can choose the wrong magnetic order, or give one to a crystal that really has none."], "caution": "The crystal's structure or ground state is in some doubt; see the notes after the results.", "values": {"mean_charges_e": {"Na": 0.88, "In": 0.79, "Pa": 2.32, "Br": -0.66}, "mean_basin_volumes_Å3": {"Na": 9.5, "In": 31.1, "Pa": 20.9, "Br": 42.2}}, "structure": {"cell": {"a": 7.417, "c": 13.499}, "sites": [["Na", "2c", "1/3", "2/3", 0.25], ["In", "2b", 0, 0, 0], ["Pa", "2d", "2/3", "1/3", 0.25], ["Br", "12i", 0.0128, 0.3711, 0.6295]], "relaxed_in": "r²SCAN+rVV10", "starting_structure": "a calculated one from the Alexandria database"}, "ground_state": {"method": "r²SCAN+rVV10", "program": "our DFT code", "energy_above_hull_meV_per_atom": 22, "magnetic_order": "ferromagnetic", "kind_of_order_is_decided_in_this_method": false}, "notes_on_the_results": {"notes": ["The basins leave out 2% of the cell, where the density is under 0.001 electrons per bohr³.", "The remaining notes are on the crystal's structure and ground state.", "The ground state's moments on protactinium are the spins alone, without the orbital moments that spin–orbit coupling brings. The real moments on protactinium, and their order, may be quite different, or they may vanish.", "The magnetic order is undecided, since the lowest states are too close to rank with confidence. The spins lie 7.4 Å or more apart and hardly couple, so they would be paramagnetic at all but the lowest temperatures."]}, "run_times": {"this_property": ["Our DFT code, r²SCAN+rVV10 single point with Bader charges (18 atoms, 75 k-points, spin-polarised): 37 s on 16 vCPUs (Intel Xeon)."]}}